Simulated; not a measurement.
{"formula": "BaTiO3", "space_group": "R3m", "property": "point defect", "of": {"defect": "interstitial Co"}, "method": {"name": "HSE06 supercell at one k-point, with the atoms relaxed from where r²SCAN left them after a search in PBEsol, and corrected for its size", "program": "VASP 6.6.1, with our DFT code for the band gap and the permittivities, and pydefect 0.10.1 for the correction", "known_error": "Twelve levels of V to Ni in five semiconductors, none an oxide or halide, lay 0.2 eV too near the valence band on average and up to 0.75; those tests had no relaxation in the hybrid. This method failed a later check on impurities of many sorts, though it would have passed without the cases in Ge. It missed 11 of 52 measured levels, and we allowed at most a fifth. With each missed one put at a band edge, it was off by 17% of the gap on average, and a guess of mid-gap by 24%. That leaves out 54 more, which it hadn't settled or hadn't been run for. Of the 33 in hosts other than Ge it missed 2, and was off by 9%, against that guess's 24%."}, "notes": ["Charges from +4 to +1 were calculated, in a supercell of 60 atoms whose images lie 9.8 Å apart. There, at one mean-value k-point, away from Γ, VASP relaxed 23 defect structures with PBEsol, and then, with r²SCAN, the best at each charge that the defect held. A relaxation stops, often at its first step in the second functional, once it is predicted to gain under 4 meV more in the first or 8 meV in the second, and that gain is counted. One that runs out of steps may have up to 50 meV left. The size correction (after Kumagai and Oba) uses a static permittivity of 24 to 46 by axis.", "Only its likeliest places were calculated, so a lower one may have been missed. Only the nearest neighbours are listed, so longer bonds may be left out.", "The remaining notes are on the crystal's structure and ground state.", "The gap in r²SCAN is typically 20 to 30% too narrow, by our tests."], "caution": "Some of these results are doubtful; see the notes after them.", "structure": {"cell": {"a": 5.68, "c": 6.994}, "sites": [["Ba", "3a", 0, 0, 0], ["Ti", "3a", 0, 0, 0.4865], ["O", "9b", 0.1635, 0.8365, 0.3496]], "relaxed_in": "r²SCAN", "starting_structure": "a measured one from the Crystallography Open Database"}, "values": {"host_band_gap_eV": 4.2, "further_charges_may_be_stable": true}, "ground_state": {"method": "r²SCAN", "program": "our DFT code", "energy_above_hull_meV_per_atom": 0, "magnetic_order": "none"}, "notes_on_the_results": {"notes": ["VASP then relaxed the perfect cell and four of the defect's structures in HSE06, on the same lattice. The perfect cell's atoms moved by up to 0.03 Å, which gained 0.14 eV, and the defect's structures were given the same moves beforehand. The valence-band top is the perfect cell's highest level, moved by r²SCAN's step from its k-point to the true top. The gap of 4.20 eV is HSE06's by our DFT code on r²SCAN's structure, plus the 0.24 eV by which relaxing widened it at the cell's k-point.", "With r²SCAN, VASP also ran the states that are stable or nearly so in a larger supercell, of 130 atoms whose images lie 12.7 Å apart, but not every run there finished and came to rest. So they all keep the first cell's energies.", "As the Fermi level rises through the gap, the defect's charge goes from +4 to +3, then +2, then +1, then 0. (+4/+3) lies 0.32 eV above the valence-band top and 3.88 eV below the conduction-band bottom. (+3/+2) lies 1.73 eV above the valence-band top and 2.47 eV below the conduction-band bottom. (+2/+1) lies 3.15 eV above the valence-band top and 1.05 eV below the conduction-band bottom. (+1/0) is shallow: no supercell had that charge, and a hydrogen-like model with a calculated band mass of 2.5 free-electron masses binds it by roughly 0.024 eV. No negative state was found to be stable in the gap.", "Counting from the valence-band top, the study from r²SCAN's energies, in HSE06's gap of 3.96 eV on r²SCAN's structure, has (+4/+3) at 0.83 eV; (+3/+2) at 1.82 eV; (+2/+1) at 2.89 eV; (+1/0) shallow, about 0.024 eV from the conduction-band bottom by a hydrogen-like model.", "At a charge of +3, with two unpaired electrons and 84% of the atoms' spin on one Co, it has 4 O at 1.81 Å. At a charge of +2, with one unpaired electron and 89% of the atoms' spin on one Co, it has 4 O at 1.85 to 1.91 Å. At a charge of +4, with three unpaired electrons and 71% of the atoms' spin on one Co, it has 4 O at 1.76 Å. At a charge of +1, it has 4 O at 1.93 to 1.96 Å.", "The defect's own relaxation in HSE06 gained 0.09 eV at +4, 0.05 eV at +3, 0.04 eV at +2 and 0.03 eV at +1.", "At a charge of +3 the defect can capture an electron from the conduction-band bottom, which frees 2.47 eV. The atoms then move, by 1.4 amu^½ Å in mass-weighted distance, and give 0.85 eV to phonons, so the emission peaks at 1.62 eV. Of that relaxation, 0.30 eV is the correction for the cell's size, mostly for the ions' polarisation beyond it. The motion and its forces are only those within the cell. By the forces that set off that motion, the phonons' mean energy is 73 meV, and so the Huang–Rhys factor is 12. That makes the band 0.59 eV wide at half its height in the cold, and 0.62 eV at 300 K. The two states' parabolas cross 0.77 eV up, which is the classical barrier to capture without light. Any error in HSE06's gap passes into these energies. Stiff modes rule the phonons' mean energy, so the Huang–Rhys factor is a lower bound. This isn't the light of a transition within Co's own d or f shells, which wasn't calculated. In our one test, HSE06 put the emission of C in GaN 0.6 eV too low.", "Where Co has a partly filled d or f shell, its levels are less sure, since its starting structures and spins come from semilocal functionals, and a hybrid too can misplace such a shell. No run was made at a charge of 0, so a deeper state there isn't ruled out. No run was made at a negative charge, since the search stops where PBEsol shows no level of the defect's own for more electrons, so such a state isn't ruled out.", "A shallow level's depth isn't the hybrid's own, since the model takes its mass and permittivity from the study in r²SCAN. In the study in r²SCAN, one electron traps itself in the perfect crystal by 0.27 eV, which is more than a shallow level here binds it. So it may trap itself beside the defect too, and that level be deeper. In such a compound of Ti, HSE06's gap may be too wide as well as too narrow, and the levels' depths err with it.", "The functionals r²SCAN, HSE06 and DD-RSH-CAM agree that this defect can turn positive (a donor level), and that it is stable at a charge of +4, +3, +2, +1 and 0. A level counts here however deep it is, and needn't dope the crystal. Further charges may be stable in each. Of the levels that can be compared, (+4/+3) differs most: r²SCAN, HSE06 and DD-RSH-CAM put it 21%, 8% and 7% of the way up their gaps, and differ by 14% of the gap. These results aren't independent: each hybrid starts from r²SCAN's structures and spins and tries no other charge, and r²SCAN takes HSE06's band edges.", "Across a series of dopants between the atoms in this crystal, r²SCAN, HSE06 and DD-RSH-CAM mostly agree on the trend of the levels that all three give as values. Among 6 dopants, 28 pairs of those levels have the same charges and lie at least 5% of the gap apart in some functional, and all three put 23 of these pairs in the same order. That leaves out any level that one of them doesn't settle, on which they may agree less. On whether a dopant can turn positive, negative, both or neither anywhere in the gap, they agree for 5 of the 5 whose stable charges all three give."]}, "run_times": {"this_property": ["Our DFT code, r²SCAN single point, 2 runs (5 atoms): 6 s (128 k-points) and 8 s (9×9×9 k-mesh) on 4 vCPUs (AMD EPYC).", "Our DFT code, HSE06 single point with band energies (5 atoms, 128 k-points, bands at 2 k-points): 14 s on 16 vCPUs (AMD EPYC).", "Our DFT code, r²SCAN single point with band energies (5 atoms, 250 k-points, bands at 4 k-points): 6 s on 4 vCPUs (AMD EPYC).", "Our DFT code, r²SCAN DFPT Γ-point phonons, permittivity and Born charges with their ground state (5 atoms, 128 k-points, further k-points of its own for the field's response): 19 s on 4 vCPUs (AMD EPYC).", "pydefect, finite-size charge corrections, 44 runs: 1 to 3 s each on 4 vCPUs, summing to 86 s.", "Its runs, timed or not, include those on the perfect crystal, and the semilocal search for the defect's structures."]}}